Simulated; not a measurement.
{"formula": "Mg3Pd2In", "space_group": "P4/mmm", "property": "relaxed structure and formation energy", "method": {"name": "r²SCAN", "program": "dft", "known_error": "On alloys and other crystals with few anions or none in our tests, it missed measured formation enthalpies by 0.05 eV per atom and volumes by 1.5% on average. Its competing phases and elements may have used one too. Put on one zero, their energies agreed within 0.13 meV per atom in nine of ten, but about one magnetic run in fifty ended in another state."}, "notes": ["A learned potential took the relaxation's first steps, and DFT finished it. No distortion of lower symmetry was looked for, except any that an order of spins or orbitals brings, so the crystal may be unstable against one.", "The hull is built from a list of measured and predicted phases of these elements, in the same method. Most of those were relaxed by a learned potential and then loosely by DFT, which in a few left the potential's cell as it was.", "In our tests the cohesive energies of 22 transition metals missed by 0.4 eV per atom on average, and a compound carries its elements' errors in proportion.", "The states at the Fermi level are averaged over about 0.1 eV.", "A label such as Mg1 counts that element's sites, in the structure's order.", "The formation energy is relative to hcp Mg, fcc Pd (ferromagnetic in r²SCAN, unlike the real metal; the moments lower that metal by about 10 meV per Pd atom) and tetragonal In.", "Our list of phases has no other structure of this formula, so none was compared."], "structure": {"cell": {"a": 3.098, "c": 11.193}, "sites": [["Mg", "1a", 0, 0, 0], ["Mg", "2g", 0, 0, 0.293], ["Pd", "2h", 0.5, 0.5, 0.1485], ["In", "1d", 0.5, 0.5, 0.5]], "relaxed_in": "r²SCAN", "before_relaxation": {"source": "a calculated one from the Alexandria database", "space_group": "P4/mmm", "cell": {"a": 3.168, "c": 11.047}, "sites": [["Mg", "1a", 0, 0, 0], ["Mg", "2g", 0, 0, 0.2896], ["Pd", "2h", 0.5, 0.5, 0.1491], ["In", "1d", 0.5, 0.5, 0.5]]}}, "values": {"formation_energy_eV_per_atom": -0.546, "energy_above_hull_meV_per_atom": 1, "cohesive_energy_eV_per_atom": 3.17, "band_gap_eV": 0.0, "states_at_fermi_level_per_eV_per_atom": 0.33, "unenhanced_sommerfeld_coefficient_mJ_per_K2_per_mol_of_atoms": 0.78, "density_g_per_cm3": 6.19, "volume_Å3_per_atom": 17.91, "magnetic_order": "none", "dimensions_of_bonding": 3, "is_polar": false, "nearest_neighbours_Å": {"Mg–Pd": 2.72, "In–In": 3.1}, "neighbours": {"Mg1": "8 Pd at 2.75 Å and 4 Mg at 3.10 Å", "Mg2": "4 Pd at 2.72 Å, 4 Mg at 3.10 Å and 4 In at 3.19 Å", "Pd": "8 Mg (4 at 2.72 and 4 at 2.75 Å) and 4 Pd at 3.10 Å", "In": "4 In at 3.10 Å and 8 Mg at 3.19 Å [cuboctahedron]"}, "shortest_distances_of_other_pairs_Å": {"Pd–In": 3.94}, "lowest_mixture_of_other_formulas": [{"formula": "Mg2PdIn", "space_group": "P4/mmm", "share_of_atoms": 0.667, "formation_energy_eV_per_atom": -0.461, "structure_is_from": "Alexandria"}, {"formula": "MgPd", "space_group": "Pm-3m", "share_of_atoms": 0.333, "formation_energy_eV_per_atom": -0.717, "structure_is_from": "the Materials Project"}], "energy_above_that_mixture_meV_per_atom": 1}, "notes_on_the_results": {"notes": ["The relaxed crystal is itself among the listed phases, one from Alexandria.", "No lower state came from starting with parallel spins."]}, "run_times": {"relaxation_and_ground_state": ["The learned potential PET-MAD, first guess at the structure, which DFT may not use (6 atoms): 13 s on 4 vCPUs (AMD EPYC).", "r²SCAN single point, 5 runs (6 atoms): from 8 s (288 k-points, spin-polarised, light settings) to 15 s (768 k-points) on 4 vCPUs, summing to 51 s.", "r²SCAN relaxation (6 atoms, 392 k-points, 9 steps): 22 s on 4 vCPUs (AMD EPYC).", "r²SCAN relaxation (6 atoms, 768 k-points, 5 steps): 9 s on 16 vCPUs (AMD EPYC).", "r²SCAN single point with band energies (6 atoms, 400 k-points, bands at 196 k-points): 17 s on 4 vCPUs (AMD EPYC).", "Together these used 9.3 vCPU-minutes."]}}